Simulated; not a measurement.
{"formula": "Ti2Ag", "space_group": "I4/mmm", "property": "phonon-limited electrical resistivity", "method": {"name": "Harmonic phonons and their coupling to the electrons by linear response in r²SCAN, without spin–orbit coupling, and then the Boltzmann equation, whose result our own script scales to the converged plasma energy", "program": "dft", "known_error": "In our tests it gave 0.35 to 1.6 times the measured resistivities of 37 compounds, and typically 0.85 times."}, "notes": ["The mesh of phonons stands for a supercell 12 Å wide. The electrons' smearing of 0.4 eV, with which the phonons were calculated, can hide a weak charge-density wave. For the sums over the Fermi surface, the phonons and their coupling were interpolated onto a much denser mesh.", "The resistivity that is given without an axis is the inverse of the conductivity's mean over directions, the mean free path is a mean too, and the plasma energy a root mean square.", "In our tests on 20 superconductors, λ in r²SCAN was typically 1.5 times the value inferred from experiment."], "caution": "Some of these results are doubtful; see the notes after them.", "values": {"resistivity_300K_microohm_cm": 22, "resistivity_by_axis_300K_microohm_cm": {"a": 26, "c": 18}, "resistivity_rise_300K_percent_per_K": 0.36, "resistivity_77K_microohm_cm": 3.6, "resistivity_of_8nm_wire_along_best_of_three_axes_300K_microohm_cm": 29, "current_weighted_mean_free_path_300K_nm": 7.4, "drude_lifetime_300K_fs": 14, "electronic_thermal_conductivity_by_wiedemann_franz_300K_W_per_m_K": 33, "plasma_energy_eV": 4.0, "plasma_energy_by_axis_eV": {"a": 3.7, "c": 4.5}, "root_mean_square_fermi_speed_1e6_m_per_s": 0.45, "states_of_both_spins_at_fermi_level_per_eV_per_atom": 0.52, "electron_phonon_coupling_lambda": 0.3, "transport_electron_phonon_coupling": 0.31, "phonon_energy_below_which_half_of_the_transport_coupling_lies_meV": 16, "phonon_energy_below_which_half_of_the_resistivity_at_77K_lies_meV": 11}, "structure": {"cell": {"a": 2.936, "c": 11.887}, "sites": [["Ti", "4e", 0, 0, 0.3284], ["Ag", "2a", 0, 0, 0]], "relaxed_in": "r²SCAN", "starting_structure": "a calculated one from the Materials Project"}, "ground_state": {"method": "r²SCAN", "program": "dft", "energy_above_hull_meV_per_atom": 0, "magnetic_order": "none"}, "notes_on_the_results": {"notes": ["In μΩ cm, the resistivity is 1207 times the transport coupling, λ_tr, over the square of the plasma energy in eV, times 0.95 for how fully 300 K excites the phonons, and times 1.00 for the rest: the current favours the states that scatter least, and the bands change within kT of the Fermi level. The rise with temperature and the value at 77 K are by Ziman's formula, which at 77 K lay 10 to 80% above the full Boltzmann equation in our tests.", "The wire is a square one along c, the best of three directions at right angles, whose walls scatter every electron diffusely. Wires in other directions may differ: in our two tests on cubic metals, they gave up to 7% more in NiAl, and about twice as much in ReO₃.", "The mean free path isn't scaled to the converged plasma energy, and its convergence with the mesh for the Fermi surface wasn't checked. With an eighth of the points on the mesh for the Fermi surface, the resistivity comes out 2% lower, and the wire's differs by 1%. The full mesh's density of states is within 3% of the converged one. The phonons' own mesh wasn't refined. The phonons were calculated directly at none of the wavevectors that would double the primitive cell, so an instability there could be missed."]}, "run_times": {"this_property": ["r²SCAN single point (3 atoms, 243 k-points): 5 s on 4 vCPUs (AMD EPYC).", "r²SCAN relaxation (3 atoms, 800 k-points, 5 steps): 11 s on 4 vCPUs (Intel Xeon).", "r²SCAN relaxation (3 atoms, 4,096 k-points, 7 steps): 11 s on 16 vCPUs (AMD EPYC).", "r²SCAN DFPT electron–phonon coupling with its ground state, Boltzmann resistivity and Eliashberg equations (3 atoms, 675 k-points, 25-point q-mesh, 12,800-point fine k- and q-mesh): 11 min on 16 vCPUs (AMD EPYC).", "Together these used 3.0 vCPU-hours."]}}